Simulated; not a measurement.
{"formula": "AgAlTe2", "space_group": "I-42d", "property": "relaxed structure and ground state", "method": {"name": "vdW-DF-cx", "program": "VASP 6.6.1", "in_general": "The crystal is relaxed with density functional theory in VASP, a plane-wave PAW code, using vdW-DF-cx, a nonlocal van der Waals functional, with spin. DFT starts from a learned potential's guess (PET-MAD or PET-OMat) where that lies near the starting structure, and from the starting structure too where the guess goes far. A few collinear magnetic orders are tried wherever a moment survives, and the relaxation keeps the starting symmetry unless such an order lowers it. All this is at 0 K, for perfectly ordered crystals, without zero-point energy, spin–orbit coupling or a Hubbard U. VASP gives the energies, forces and stresses, and our own optimiser moves the atoms and the cell, with the stress corrected for the finite cutoff.", "caveats": ["Spin–orbit coupling, which is left out, may narrow this gap. In our tests on 257 tellurides, pooled over methods from PBE and r²SCAN to hybrids and G₀W₀, it took 0.2 eV off the gap in the median, and up to 0.6."]}, "values": {"volume_Å3_per_atom": 30.23, "density_g_per_cm3": 5.36, "formation_energy_eV_per_atom": -0.272, "band_gap_eV": 1.12, "least_direct_gap_eV": 1.12, "magnetic_order": "none"}, "structure": {"cell": {"a": 6.324, "c": 12.095}, "sites": [["Ag", "4a", 0, 0, 0], ["Al", "4b", 0, 0, 0.5], ["Te", "8d", 0.2667, 0.25, 0.125]], "relaxed_in": "vdW-DF-cx", "starting_structure": "a measured one from the Crystallography Open Database", "before_relaxation": {"space_group": "I-42d", "cell": {"a": 6.296, "c": 11.83}, "sites": [["Ag", "4a", 0, 0, 0], ["Al", "4b", 0, 0, 0.5], ["Te", "8d", 0.26, 0.25, 0.125]]}}, "measured": ["Measured at an unlisted temperature: a = 6.296 Å and c = 11.830 Å (Hahn et al., Zeitschrift für anorganische und allgemeine Chemie, 1953; COD 1509169). The relaxed volume is 3.1% larger. In the measured cell, the relaxed fractional coordinates put every atom within 0.05 Å of its measured place."], "notes_on_the_results": {"notes": ["Relaxed AgAlTe₂: space group I-42d, 8 atoms in the primitive cell, 30.23 Å³ per atom, 5.36 g/cm³", "Neighbours: Ag has 4 Te at 2.76 Å [AgTe₄ tetrahedron, angles 107 to 114°]. Al has 4 Te at 2.64 Å [AlTe₄ tetrahedron]. Te has 2 Al at 2.64 Å and 2 Ag at 2.76 Å.", "Formation energy: −0.272 eV per atom, from fcc Ag (space group Fm-3m), fcc Al (space group Fm-3m) and trigonal Te (space group P3_121).", "Magnetism: no moments survive from a start with parallel spins.", "Band gap (vdW-DF-cx): 1.12 eV, direct, at Γ. Spin–orbit coupling, which is left out, may narrow this gap. In our tests on 257 tellurides, pooled over methods from PBE and r²SCAN to hybrids and G₀W₀, it took 0.2 eV off the gap in the median, and up to 0.6."]}, "run_times": {"this_calculation": ["VASP, vdW-DF-cx single point, 2 runs (8 atoms): 24 s (16 k-points, spin-polarised, light settings) and 69 s (75 k-points) on 16 vCPUs (AMD EPYC).", "The learned potential PET-OMat, finite-difference Hessian to precondition DFT's relaxation, 2 runs (8 atoms): 9 to 11 s each on 4 vCPUs (AMD EPYC).", "VASP, vdW-DF-cx relaxation, 2 runs (8 atoms, 3 steps): 94 s (16 k-points) and 1.8 min (75 k-points) on 16 vCPUs.", "VASP, vdW-DF-cx single point with band energies (8 atoms, 36 k-points, bands at 52 k-points): 52 s on 16 vCPUs (AMD EPYC).", "Together these used 94 vCPU-minutes."]}}